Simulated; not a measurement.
{"formula": "K2CuZnF6", "space_group": "P4/mmm", "property": "magnetic ground state among collinear orders", "method": {"name": "r²SCAN", "program": "dft", "known_error": "On oxides and halides that come out as metals without a U in our tests, it told rightly whether a magnet has a net moment or is an antiferromagnet in 25 of 44, and gave moments to 32 of 38 that have no magnetic order. Its competing phases and elements may have used any of our builds. Put on one zero, their energies agreed within 0.13 meV per atom in nine of ten, but about one magnetic run in fifty ended in another state."}, "notes": ["The moments are spins alone, and a site's is that within a sphere whose radius is about 0.4 of its atom's shortest bond.", "A label such as F2 counts that element's sites, in the structure's order.", "Without a U, r²SCAN can turn an insulating oxide or halide with moments into a metal.", "r²SCAN can give a metal moments that are too large, or that the real one lacks, and can choose the wrong order."], "caution": "Some of these results are doubtful; see the notes after them.", "structure": {"cell": {"a": 4.045, "c": 7.992}, "sites": [["K", "2g", 0, 0, 0.2454], ["Cu", "1c", 0.5, 0.5, 0], ["Zn", "1d", 0.5, 0.5, 0.5], ["F", "2e", 0, 0.5, 0.5], ["F", "2f", 0, 0.5, 0], ["F", "2h", 0.5, 0.5, 0.2468]], "relaxed_in": "r²SCAN", "starting_structure": "a calculated one, made by putting other elements into a structure from the Materials Project or the Crystallography Open Database and relaxing it with the learned potential PET-OMat"}, "values": {"magnetic_order": "antiferromagnetic", "kind_of_order_is_decided_in_this_method": false, "net_moment_μB_per_formula_unit": 0.0, "site_moments_μB": {"Cu": [0.76, -0.76], "F2": [0.07, -0.07], "F3": [0.04, -0.04]}, "list_of_orders": [{"order": "the ground state's order (spins opposed in none of the Cu–Cu pairs at 4.05 Å and all at 7.99 Å)", "energy_meV_per_magnetic_atom": -0.4}, {"order": "spins opposed in none of the Cu–Cu pairs at 4.05 Å and half at 7.99 Å", "energy_meV_per_magnetic_atom": -0.2}, {"order": "parallel spins", "energy_meV_per_magnetic_atom": 0}, {"order": "spins opposed in 1/4 of the Cu–Cu pairs at 4.05 Å and all at 7.99 Å", "energy_meV_per_magnetic_atom": 13.8}, {"order": "spins opposed in all of the Cu–Cu pairs at 4.05 Å and all at 7.99 Å", "energy_meV_per_magnetic_atom": 106}]}, "ground_state": {"method": "r²SCAN", "program": "dft", "energy_above_hull_meV_per_atom": 15}, "notes_on_the_results": {"notes": ["By their coarse meshes of k-points, the list's energies can be several meV off.", "The magnetic order is undecided, since the lowest states are too close to rank with confidence. One of them has a net moment of 1.0 μB per formula unit, and the values are for another. Spins are parallel out to 5.72 Å, and opposed in all of the Cu–Cu pairs at 7.99 Å and in none at 8.09 Å. The spins form alternating (001) layers, 8.0 Å apart. The pairs that F bridges at over 140° are Cu–F–Cu at 4.05 Å (180°), all parallel.", "This is the lowest state found from nine collinear starts. The list's distances and energies, per Cu, are from rougher runs with fewer k-points, on the structure relaxed from parallel spins. With the full k-points, and relaxed only where that promised a gain, this state lies 0.6 meV per Cu below parallel spins. Relaxing this order promised next to no gain, so its structure is the one to which the parallel start relaxed. The list leaves out further states, from +81 up.", "The Cu ions lie on a symmetry axis and, by a rough count from the net moment, may have their d level partly filled, and no run started from a Jahn–Teller distortion that alternates from ion to ion. So r²SCAN could have missed a gap that needs such a distortion, or an order of the orbitals or charges."]}}